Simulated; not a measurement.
{"formula": "Mo5B2P", "space_group": "I4/mcm", "property": "optical response and colour of a metal", "method": {"name": "r²SCAN", "program": "dft", "known_error": "In our tests on 21 metals, its reflectance near 633 nm missed the measured one by 4 percentage points in the median, but by 19 to 28 in copper, TiN and AuAl₂, and in an earlier test by 38 in VN."}, "notes": ["The spectrum is that of independent particles, without local fields or spin–orbit coupling. The free electrons' damping isn't calculated, but taken as 0.1 eV. The transitions between bands are smeared by 0.1 eV, and their lifetimes, which would smooth peaks and dips, are left out.", "A reflectance is a flat surface's at normal incidence, and the colour is that of its mirror reflection in daylight. They and ε are means over polarisations. The film is free-standing and has that mean ε, and the sunlight is AM1.5G. The sphere is far smaller than the wavelength, and a value for a range is a mean over photon energy.", "The lowest plasmon is taken as the first energy at which ε₁ rises through zero with an ε₂ under 2, or under 5 if that zero is sharp."], "structure": {"cell": {"a": 5.972, "c": 11.091}, "sites": [["Mo", "4c", 0, 0, 0], ["Mo", "16l", 0.1664, 0.6664, 0.14], ["B", "8h", 0.3818, 0.8818, 0], ["P", "4a", 0, 0, 0.25]], "relaxed_in": "r²SCAN", "starting_structure": "a calculated one from the Materials Cloud three-dimensional crystals database, as copied in the data set Massive Atomic Diversity"}, "values": {"unscreened_plasma_energy_of_free_electrons_eV": 5.0, "polarisation_of_plasmon_and_onset": "none, as they are those of the mean ε", "lowest_plasmon_eV": null, "interband_onset_eV": null, "reflectance_percent": {"450 nm": 52, "550 nm": 60, "633 nm": 72, "650 nm": 73}, "permittivity_at_633_nm": {"ε1": -15, "ε2": 17}, "interband_ε2": {"0.5 eV": 171, "0.75 eV": 88, "1 eV": 74, "1.25 eV": 48, "1.5 eV": 34, "2 eV": 16, "3 eV": 13, "5 eV": 14}, "plasmonic_quality_−ε1/ε2_at_633_nm": 0.88, "colour_CIELAB": {"L*": 83, "a*": 4, "b*": 9, "C*": 10}, "sunlight_absorbed_by_an_opaque_piece_percent": 29, "daylight_through_a_10_nm_film_percent": 25, "width_of_hyperbolic_range_eV": 0.0, "absorption_of_a_small_sphere_in_water_um2_per_um3": {"400 to 700 nm": 16, "700 to 1350 nm": 2.4}, "mean_interband_ε2_from_800_to_2500_nm": 75}, "ground_state": {"method": "r²SCAN", "program": "dft", "energy_above_hull_meV_per_atom": 0, "magnetic_order": "none"}, "notes_on_the_results": {"notes": ["The free electrons' plasma energy is 5.00 eV (5.0 across c and 5.1 along c). The mean ε₁ first rises through zero at 3.06 eV, but with an ε₂ of 13 that is too damped to count as a plasmon. The mean ε has no plasmon up to 24 eV.", "The mean ε₂ of the transitions between bands is already over 1 at 0.3 eV, the lowest energy that is looked at, so no onset is given.", "At 633 nm, depending on the polarisation, it reflects 73% across c and 69% along c, a contrast of 5 points by the unrounded values.", "The absorption of a small sphere of it in water has no strong, clear peak between 0.5 and 5 eV, but rises to 37 μm² per μm³ by 5 eV. The sphere's plasmon needs ε₁ near −3.5 and a small ε₂.", "From 4.75 eV to 5.01 eV, ε₁ is negative for one polarisation and positive for another, and that is the widest of several such stretches. But to count as hyperbolic it has to be larger in size than ε₂ in both, and no such range is 0.05 eV wide. Within that stretch it comes nearest at 4.92 eV, where ε is −0.80 + 14i across c and 0.85 + 15i along c."]}, "run_times": {"this_property": ["r²SCAN single point with independent-particle optics (16 atoms, 288 k-points, 114 empty bands): 28 min on 4 vCPUs (AMD EPYC)."]}}